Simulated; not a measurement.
{"property": "adsorption energy", "adsorbate": "OMCTS", "adsorbate_name": "octamethylcyclotetrasiloxane", "adsorbate_formula": "C8H24O4Si4", "surface": "α-cristobalite SiO₂(101) with 4.9 single silanols per nm²", "series": ["Adsorption of OMCTS on the metals, nitrides and oxides that meet in selective deposition, changing the surface"], "definition": "The energy of the slab with one adsorbate, less those of the relaxed clean slab and the free adsorbate, so that a negative one means binding. It has no zero-point, thermal or spin–orbit term.", "method": "Plane-wave PAW DFT, with a dipole correction and Gaussian smearing of 0.01 eV, extrapolated to none. r²SCAN+rVV10 relaxed the slabs at a cutoff of 570 eV with the Γ point. rev-vdW-DF2, RPBE-D3, HSE06-D3 and ωB97M-V are self-consistent single points on those structures, at 510 eV (570 for ωB97M-V). D3 is the dftd3 library's, with zero damping for RPBE and Becke–Johnson damping for HSE06. The free adsorbate is in a box, at Γ, relaxed from a conformer that the learned potential OrbMol chose. The DFT code's cutoffs are the middle of a smooth edge, and its single points have its search for lower electronic states. The slab's runs have no spin, and that with the adsorbate was tested for a magnetic state.", "slab": "The slab was cut from the bulk crystal, with two sheets of tetrahedra. Its lowest layers are held at the bulk's places, and their cut bonds are capped with H. Its top was annealed with the learned potential PET-MAD-S 1.6, and r²SCAN+rVV10 then chose among several forms. Its cell has 64 O, 32 Si and 16 H, and one adsorbate on one side, which is 0.61 per nm².", "search": "The learned potential PET-MAD with D3 and another learned potential proposed poses from 240 starts and 48 further moves. DFT took a few steps in 10 trials, and went on to relax 4. The search was for the whole molecule, and didn't look for its reactions, whose products may lie much lower. Starts were put in contact, so a barrier may lie between the gas and a structure here.", "known_errors": "Against 14 measured energies of small molecules on hydroxylated silica, r²SCAN+rVV10 failed our check. It missed them by 0.51 eV on average (95% of their mean), mostly binding too strongly, and changes between like cases by 0.30 eV (326%). The other methods' errors in the energies were 83% in rev-vdW-DF2, 78% in RPBE-D3, 101% in HSE06-D3 and 93% in ωB97M-V. All but one of those cases set a powder against the best site of a small patch of glass, which has deep hollows and strained Si. They leave out additions across a Si–O bond, by a rule made after the first results. On quartz, the one crystal, r²SCAN+rVV10's error was 5%. None of those adsorbates had Si. In 76 adsorptions of molecules on silicon and, less often, its oxide and nitride, mostly weak ones, the mean differences from our values corrected to CCSD(T) were 8% (0.05 eV) for r²SCAN+rVV10, 10% for rev-vdW-DF2, 12% for ωB97M-V, 15% for RPBE-D3 and 17% for HSE06-D3. In 70 random cases, two searches that were at least as thorough as this one differed by over 0.05 eV in five (by up to 1.2 eV, or about 50%), and in a sixth only one of them found a minimum with the molecule whole. So a lower structure is missed in a few per cent or more. In 25 cases, 1.3 to 2 times the area moved the energy by 0.02 eV on average (1%), and 0.19 at most. In 27 cases on nine crystalline faces, a slab half as thick again moved it by 0.01 eV on average (1%) and 0.08 at most, but on rutile TiO₂(110) the thickness moved it by up to 0.3 eV (12%).", "adsorption_energy_eV": {"r²SCAN+rVV10": -1.1, "rev-vdW-DF2": -0.94, "RPBE-D3": -0.98, "HSE06-D3": -1.22, "ωB97M-V": -1.13}, "agreement": "The 5 functionals agree on the sign. They span 0.28 eV, or 25% of r²SCAN+rVV10's value.", "log10_of_the_desorption_rate_per_s": {"about": "Only an estimate, which takes the binding energy for the barrier. Its prefactor of 1e16 per second is assumed, and could be off by two or three powers of ten. Each 0.1 eV of error in the energy is about another, and r²SCAN+rVV10 mostly binds too strongly, so the true rate is probably higher, and may lie outside the range. A reaction may come first.", "150 °C": {"r²SCAN+rVV10": 3, "range_over_the_functionals": [1, 5]}, "300 °C": {"r²SCAN+rVV10": 6, "range_over_the_functionals": [5, 8]}}, "in_r²SCAN+rVV10": {"geometry": {"about": "A bond here is a distance within 0.4 Å of the sum of two covalent radii, or 0.3 Å with H.", "binding": "No atom of it is within bonding distance of the surface. It accepts 2 hydrogen bonds.", "hydrogen_bonds_ang": [{"surface O–H···O": 1.84}, {"surface O–H···O": 1.88}], "height_of_its_lowest_C_over_the_outermost_O_ang": 0.98, "its_most_changed_bonds_free_and_adsorbed_ang": {"Si–O": [[1.639, 1.659], [1.639, 1.657], [1.639, 1.657], [1.639, 1.656]], "Si–C": [[1.855, 1.842], [1.852, 1.84], [1.855, 1.845], [1.852, 1.842]]}, "largest_move_in_the_slab_but_for_H_ang": {"O": 0.36}, "shortest_distance_to_its_periodic_images_ang": 4.32}, "parts_of_the_energy_eV": {"straining_the_slab": 0.17, "straining_the_adsorbate": 0.17, "between_its_periodic_images_without_the_slab": -0.02, "joining_the_two_in_those_shapes": -1.42}, "rVV10's_term_within_the_whole_eV": -0.63, "bader_charges_e": {"net_on_the_adsorbate's_atoms": 0.07, "at_its_closest_bonds_before_and_after": {"surface H (which had bonds to 1 O)": [0.62, 0.65], "adsorbate O (which had bonds to 2 Si)": [-1.7, -1.69]}}, "dipole_of_the_free_adsorbate_debye": 0.0, "shift_of_the_vacuum_level_on_adsorption_eV": -0.8, "other_relaxed_structures": [{"binding": "No atom of it is within bonding distance of the surface. It accepts 2 hydrogen bonds.", "energy_from_the_same_zero_eV": -1.0}, {"binding": "No atom of it is within bonding distance of the surface, and it has no ordinary hydrogen bond.", "energy_from_the_same_zero_eV": -0.66}], "structure": {"about": "In Å, from the slab's nearest atom, with z along the outward normal.", "cell_ang": [[12.857, 0.0, 0.0], [-2.052, 12.692, 0.0], [0.0, 0.0, 32.0]], "adsorbate": ["C 1.47 1.79 1.79", "Si 1.28 0.11 2.53", "C 0.88 0.21 4.34", "O 2.66 -0.74 2.32", "Si 3.63 -2.01 2.63", "C 5.32 -1.65 2.01", "C 3.63 -2.36 4.46", "O 3.03 -3.32 1.81", "Si 1.66 -4.25 1.86", "C 1.45 -4.99 3.55", "C 1.83 -5.56 0.58", "O 0.39 -3.30 1.51", "Si -0.70 -2.14 1.82", "C -2.03 -2.17 0.55", "C -1.39 -2.37 3.53", "O 0.07 -0.67 1.71", "H 2.26 2.34 2.30", "H 1.76 1.72 0.74", "H 0.55 2.37 1.88", "H 1.64 0.80 4.85", "H 0.84 -0.76 4.82", "H -0.09 0.70 4.49", "H 5.71 -0.75 2.48", "H 6.01 -2.47 2.23", "H 5.34 -1.49 0.93", "H 4.10 -1.53 4.99", "H 4.19 -3.27 4.69", "H 2.62 -2.47 4.87", "H 0.60 -5.68 3.55", "H 1.26 -4.25 4.32", "H 2.33 -5.56 3.85", "H 1.86 -5.15 -0.43", "H 0.97 -6.23 0.61", "H 2.73 -6.16 0.73", "H -2.60 -3.10 0.62", "H -2.74 -1.35 0.68", "H -1.64 -2.11 -0.46", "H -0.61 -2.46 4.29", "H -1.98 -3.29 3.56", "H -2.04 -1.54 3.82"], "nearest_atoms_of_the_slab": ["H 0.00 0.00 0.00", "H 3.52 -3.07 0.02", "H 0.08 2.88 -0.32", "H 3.59 -0.28 -0.33", "O 3.76 0.67 -0.38", "O 2.16 -3.87 -2.63", "O -1.54 -0.70 -2.68", "O 0.07 0.48 -0.85", "O 3.77 -2.66 -0.83", "O -0.32 -4.07 -1.81", "O 7.50 -2.56 -0.41", "O 3.42 -7.23 -1.80", "O -4.02 -0.81 -1.81", "O -0.28 3.77 -0.46", "H -1.71 -6.73 -0.41", "O -1.93 -5.79 -0.46", "O -2.91 -4.18 -2.25", "Si -0.02 -0.30 -2.27", "H 7.20 -3.47 -0.40", "O 0.84 -7.34 -2.26", "O 0.79 -1.70 -2.26", "Si 3.67 -3.44 -2.25", "O 2.53 2.17 -2.21", "O 4.50 -4.83 -2.25", "Si 0.68 -3.23 -2.76", "Si -1.60 -5.06 -1.88", "O 6.25 -1.01 -2.21", "Si 3.88 1.34 -1.84"]}}, "orbital_levels_from_the_vacuum_eV": {"about": "A thin slab's edges differ from a thick crystal's, and may be those of either face. An empty level within 1.2 eV of the vacuum is left out.", "r²SCAN+rVV10": {"clean_slab_over_the_whole_zone": {"highest_filled": -8.31, "lowest_empty": -1.59}, "free_adsorbate": {"highest_filled": -6.76}, "with_the_adsorbate_on_the_mesh": {"highest_filled": -6.75, "shares_of_those_on_the_adsorbate": [0.98]}}, "HSE06": {"clean_slab_over_the_whole_zone": {"highest_filled": -9.17, "lowest_empty": -1.4}, "free_adsorbate": {"highest_filled": -7.43}, "with_the_adsorbate_on_the_mesh": {"highest_filled": -7.4, "shares_of_those_on_the_adsorbate": [0.98]}}}, "runs_below": "They are those on the slab with its adsorbate, and any that ran out of memory. The references' had like inputs, and are left out with their warnings. The first steps were stopped after six on purpose, which the DFT code can call a failure.", "run_times": ["relaxations with a learned potential, and not DFT (152 atoms): 55 s on one shared H100.", "search for poses with the learned potential PET-MAD-S 1.6.0 and D3 (152 atoms): 2,539 s on 16 vCPUs (AMD EPYC).", "r²SCAN+rVV10 first steps from several poses in the DFT code, 3 runs (152 atoms): 262 to 1,224 s each on 8 vCPUs (AMD EPYC, Intel Xeon).", "r²SCAN+rVV10 relaxation, 4 runs (152 atoms): 202 to 393 s each on 8 vCPUs (AMD EPYC, Intel Xeon).", "run in the DFT code that needed more memory, 3 runs: 116 to 145 s each on 8 vCPUs (AMD EPYC, Intel Xeon).", "r²SCAN+rVV10 single point, 3 runs (152 atoms): 77 to 155 s each on 16 vCPUs (AMD EPYC, Intel Xeon).", "rev-vdW-DF2 and RPBE single points (152 atoms): 79 s on 8 vCPUs (AMD EPYC).", "HSE06 single point (152 atoms): 13 s on one H200.", "ωB97M-V single point (152 atoms): 19 s on one H200."]}